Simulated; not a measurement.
{"formula": "CeYZn2As2O2", "space_group": "P4mm", "property": "electric field gradients and quadrupole couplings", "method": {"name": "r²SCAN", "program": "dft", "known_error": "In our tests on 74 crystals, none a known magnet or with a U, 83 quadrupole couplings lay typically 10% from the measured ones, but small ones can be far off, and in four salts with nearly degenerate d orbitals Fe's Mössbauer splittings were mostly 1.6 to 3 times too large."}, "notes": ["The gradients are for atoms at rest. Vzz is the tensor's principal value of largest size. A coupling is the size of eQVzz/h, for the isotope's tabulated quadrupole moment Q (Stone, IAEA, INDC(NDS)-0833, 2021). A site's number counts its element's sites in the structure's order.", "Spin–orbit coupling is left out, which can move the gradients at and beside Ce. In our tests it moved some heavy elements' by next to nothing, and Bi's in Bi₂Se₃ by over half.", "The remaining notes are on the crystal's structure and ground state.", "r²SCAN leaves the 4f electron of trivalent Ce at the Fermi level, which can make an insulator a metal. A partly filled 4f shell has several states in r²SCAN, and a calculation can end in one that is up to 0.1 eV per atom above the lowest.", "Beside the open 4f shell of trivalent Ce, Eu or Yb, the gap in r²SCAN usually opens at the 4f levels, and was 4 to 8 times too narrow in our tests on five oxides.", "r²SCAN can choose the wrong magnetic order, or give one to a crystal that really has none."], "caution": "The crystal's structure or ground state is in some doubt; see the notes after the results.", "structure": {"cell": {"a": 3.995, "c": 8.967}, "sites": [["Ce", "1a", 0, 0, 0], ["Y", "1b", 0.5, 0.5, 0.2547], ["Zn", "2c", 0.5, 0, 0.6297], ["As", "1a", 0, 0, 0.4541], ["As", "1b", 0.5, 0.5, 0.8059], ["O", "2c", 0.5, 0, 0.1384]], "relaxed_in": "r²SCAN", "starting_structure": "a calculated one from the Open Quantum Materials Database"}, "values": {"sites": {"Ce": {"Vzz_1e21_V_per_m2": null}, "Y": {"Vzz_1e21_V_per_m2": 9.89, "asymmetry": 0.05}, "Zn": {"Vzz_1e21_V_per_m2": -0.85, "asymmetry": 0.69, "isotope": "67Zn", "quadrupole_coupling_size_MHz": 2.51, "highest_NQR_line_MHz": 0.699}, "As1": {"Vzz_1e21_V_per_m2": 0.5, "asymmetry": 0.08, "Vzz_axis": "at 39° to its shortest bond (to Zn)", "isotope": "75As", "quadrupole_coupling_size_MHz": 3.73, "highest_NQR_line_MHz": 1.87}, "As2": {"Vzz_1e21_V_per_m2": 1.4, "asymmetry": 0.09, "Vzz_axis": "at 43° to its shortest bond (to Zn)", "isotope": "75As", "quadrupole_coupling_size_MHz": 10.5, "highest_NQR_line_MHz": 5.26}, "O": {"Vzz_1e21_V_per_m2": -1.04, "asymmetry": 0.07, "isotope": "17O", "quadrupole_coupling_size_MHz": 0.646, "highest_NQR_line_MHz": 0.194}}}, "ground_state": {"method": "r²SCAN", "program": "dft", "energy_above_hull_meV_per_atom": 6, "magnetic_order": "ferromagnetic", "kind_of_order_is_decided_in_this_method": false}, "notes_on_the_results": {"notes": ["In 10²¹ V/m², Vzz comes out as +5.49 (asymmetry 0.36) at Ce. That isn't given as a value, since the f shell may be partly filled, and this calculation can't be relied on for which of its orbitals are filled.", "By Löwdin's projections, As1's p orbital along the axis of Vzz holds 1.50 electrons, and the two across it 1.51 each on average; As2's p orbital along the axis of Vzz holds 1.49 electrons, and the two across it 1.49 each on average. These counts move charge from anions to cations, so they compare only between sites with like neighbours, and to about 0.03 electron. In our tests an imbalance of under 0.2 electron followed the gradient poorly.", "The gradients are those of the magnetic state, whose order, uneven filling of the orbitals or slight distortion can give a site a gradient or an asymmetry that the structure's symmetry forbids. Where it makes a site's atoms differ, the largest is given. Vzz runs from −1.04 to −0.78 at O. An NQR line leaves out the hyperfine field of that order, which would split it.", "The remaining notes are on the crystal's structure and ground state.", "The magnetic order is undecided, since the lowest states are too close to rank with confidence.", "In its magnetic order, a distortion shifts atoms by up to 0.03 Å, which is averaged out in the structure that is given.", "The search for the ground state has two passes, and its times and messages cover both. That descent is used where it ends clearly lower. The competing phases had no such descent, so a magnetic one may have a lower state too, which would raise the crystal against it.", "The filling of the orbitals can lower the symmetry, and so split sites and k-points that would be equivalent. The space group, polarity and names of k-points here are those of the structure with any slight distortion averaged out. To within 0.01 Å, the relaxed atoms themselves have the space group Pm."]}, "run_times": {"this_property": ["r²SCAN single point with electric field gradients (8 atoms, 320 k-points, spin-polarised): 8.4 min on 4 vCPUs (Intel Xeon).", "r²SCAN single point (8 atoms, 320 k-points, spin-polarised): 11 min on 4 vCPUs (Intel Xeon).", "Together these used 78 vCPU-minutes."]}}